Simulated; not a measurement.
{"formula": "VMnIrZn", "space_group": "F-43m", "property": "Mössbauer parameters", "of": {"nucleus": "193Ir"}, "method": {"name": "r²SCAN", "program": "dft", "known_error": "In our tests its isomer shifts missed 7 measured ones by 0.12 mm/s on average, of a range of 2.5, but none was in an alloy."}, "notes": ["The parameters are for atoms at rest. They are calculated with harder PAW data than usual. Velocities are for the γ ray of 73 keV.", "The hyperfine field rests on the calculated magnetic order, leaves out its orbital and dipolar parts, which can be as large, and isn't given as a value. It has hardly been tested at this nucleus, and may be several times off.", "The isomer shift is against Ir metal, from the density at the nucleus by a straight line that is fitted to the measured shifts of 7 sites. So few sites make the known error itself unsure, and five of them are complex ions, which we calculated in salts of our own choice.", "The values leave out spin–orbit coupling.", "The remaining notes are on the crystal's structure and ground state.", "r²SCAN can give a metal moments that are too large, or that the real one lacks, and can choose the wrong order."], "caution": "The crystal's structure or ground state is in some doubt; see the notes after the results.", "values": {"sites": {"Ir": {"isomer_shift_mm_per_s": 0.97, "quadrupole_splitting_mm_per_s": 0, "contact_hyperfine_field_T": null}}}, "structure": {"cell": {"a": 6.021}, "sites": [["V", "4a", 0, 0, 0], ["Mn", "4c", 0.25, 0.25, 0.25], ["Ir", "4d", 0.75, 0.75, 0.75], ["Zn", "4b", 0.5, 0.5, 0.5]], "relaxed_in": "r²SCAN", "starting_structure": "a calculated one from the Open Quantum Materials Database"}, "ground_state": {"method": "r²SCAN", "program": "dft", "energy_above_hull_meV_per_atom": 75, "magnetic_order": "ferrimagnetic", "kind_of_order_is_decided_in_this_method": false}, "notes_on_the_results": {"notes": ["At Ir the calculation gives a contact hyperfine field of +86.5 T, counted as positive along the crystal's net spin moment.", "By Löwdin's projections, Ir's d orbitals hold 8.21 electrons. These counts move charge from anions to cations, so they compare only between sites with like neighbours, and to about 0.03 electron.", "The remaining notes are on the crystal's structure and ground state.", "The magnetic order is undecided, since the lowest states are too close to rank with confidence."]}, "run_times": {"this_property": ["r²SCAN single point with electric field gradients (4 atoms, 26×26×26 k-mesh, spin-polarised, 800 eV cutoff): 2.0 min on 16 vCPUs (AMD EPYC).", "r²SCAN single point with electric field gradients (4 atoms, 19×19×19 k-mesh, spin-polarised, 800 eV cutoff): 3.6 min on 4 vCPUs (Intel Xeon).", "r²SCAN single point (4 atoms, 16×16×16 k-mesh, spin-polarised): 34 s on 4 vCPUs (AMD EPYC).", "Together these used 49 vCPU-minutes."]}}